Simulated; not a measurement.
{"series": "2 NH2* → NH3* + NH*, on the clean faces of conductors", "what_changes": "the face", "about": "These values are gathered from the members' own records, and the series may have further members that aren't given here. A pair of members is compared in the methods that have both. The methods disagree on it if two put it in opposite orders, each by more than any stated margin, and it's otherwise too close to tell if one is within that margin. Signs are counted likewise. A percentage is null where the mean size is within the margin. Agreement between methods doesn't show that they're right.", "quantities": [{"quantity": "the reaction's energy, in eV", "methods_and_checks": ["Plane-wave PAW DFT. rev-vdW-DF2 made the structures and vibrations, from starts that learned potentials proposed, and r²SCAN+rVV10, optB88-vdW and RPBE are single points on those structures. optB88-vdW is close kin to rev-vdW-DF2, so their agreement shows little, and RPBE has no dispersion, so it binds large fragments too weakly. A star marks what is adsorbed. Each fragment is alone in its cell on a clean face, where a film that grows is crowded and rough. Energies are electronic, with no zero-point energy unless they say so. Against 9 binding energies of H, O and small molecules on Ru, Rh and Ir, derived from measurements, the mean absolute error was 0.33 eV (29% of the mean size) in rev-vdW-DF2, 0.49 (43%) in r²SCAN+rVV10, 0.33 (29%) in optB88-vdW and 0.29 (25%) in RPBE. In rev-vdW-DF2, all of them were too strong. RPBE's error is mostly that of NH₃ and two alkanes, which it binds too weakly or not at all. In rev-vdW-DF2, 7 differences between them of over 0.2 eV (0.61 on average) were 25% off, and 100% had the right sign. So rev-vdW-DF2 missed our pass mark (0.2 eV and 25%, with differences under 50% off and 85% right in sign). Trends between faces are barely tested. No measured case had a halogen, a precursor or a large ligand, or was on Mo or a compound."], "members": [{"member": "Co(0001)", "rev-vdW-DF2": -0.4, "r²SCAN+rVV10": -0.12, "optB88-vdW": -0.38, "RPBE": -0.41}, {"member": "Cu(111)", "rev-vdW-DF2": -0.13, "r²SCAN+rVV10": -0.07, "optB88-vdW": -0.12, "RPBE": -0.19}, {"member": "HfN(100)", "rev-vdW-DF2": 1.08, "r²SCAN+rVV10": 1.15, "optB88-vdW": 1.06, "RPBE": 0.8}, {"member": "Ir(100)", "rev-vdW-DF2": 0.52, "r²SCAN+rVV10": 0.56, "optB88-vdW": 0.54, "RPBE": 0.48}, {"member": "Ir(111)", "rev-vdW-DF2": -0.52, "r²SCAN+rVV10": -0.5, "optB88-vdW": -0.53, "RPBE": -0.59}, {"member": "Ir(211)", "rev-vdW-DF2": 0.72, "r²SCAN+rVV10": 0.78, "optB88-vdW": 0.71, "RPBE": 0.67}, {"member": "Mo(110)", "rev-vdW-DF2": -0.09, "r²SCAN+rVV10": -0.12, "optB88-vdW": -0.07, "RPBE": -0.16}, {"member": "Mo(111)", "rev-vdW-DF2": 0.41, "r²SCAN+rVV10": 0.53, "optB88-vdW": 0.48, "RPBE": 0.51}, {"member": "Mo(321)", "rev-vdW-DF2": 0.9, "r²SCAN+rVV10": 0.99, "optB88-vdW": 0.93, "RPBE": 0.96}, {"member": "Ni(111)", "rev-vdW-DF2": -0.4, "r²SCAN+rVV10": -0.25, "optB88-vdW": -0.39, "RPBE": -0.45}, {"member": "Pt(111)", "rev-vdW-DF2": -0.66, "r²SCAN+rVV10": -0.67, "optB88-vdW": -0.66, "RPBE": -0.72}, {"member": "Rh(100)", "rev-vdW-DF2": 0.0, "r²SCAN+rVV10": 0.02, "optB88-vdW": 0.04, "RPBE": -0.02}, {"member": "Rh(111)", "rev-vdW-DF2": -0.42, "r²SCAN+rVV10": -0.39, "optB88-vdW": -0.41, "RPBE": -0.48}, {"member": "Rh(211)", "rev-vdW-DF2": 0.54, "r²SCAN+rVV10": 0.57, "optB88-vdW": 0.56, "RPBE": 0.59}, {"member": "Ru(0001)", "rev-vdW-DF2": -0.51, "r²SCAN+rVV10": -0.54, "optB88-vdW": -0.5, "RPBE": -0.54}, {"member": "Ru(10-11)", "rev-vdW-DF2": -0.18, "r²SCAN+rVV10": -0.18, "optB88-vdW": -0.12, "RPBE": -0.19}, {"member": "Ru(10-15)", "rev-vdW-DF2": 0.52, "r²SCAN+rVV10": 0.55, "optB88-vdW": 0.57, "RPBE": 0.61}, {"member": "TiN(100)", "rev-vdW-DF2": 0.42, "r²SCAN+rVV10": 0.51, "optB88-vdW": 0.43, "RPBE": 0.42}, {"member": "W(110)", "rev-vdW-DF2": -0.1, "r²SCAN+rVV10": -0.16, "optB88-vdW": -0.08, "RPBE": -0.17}, {"member": "β-Mo₂N(001)", "note": "NH3* had the program's warning on its electronic state: density in vacuum.", "rev-vdW-DF2": -0.03, "r²SCAN+rVV10": 0.11, "optB88-vdW": -0.01, "RPBE": -0.04}, {"member": "ε-TaN(10-11)", "rev-vdW-DF2": 0.59, "r²SCAN+rVV10": 0.64, "optB88-vdW": 0.6, "RPBE": 0.49}], "agreement": {"margin": 0.05, "all methods but RPBE": {"on_each_member's_sign": {"agree": 19, "disagree": 0, "too_close_to_tell": 2}, "on_each_pair's_order": {"agree": 184, "disagree": 1, "too_close_to_tell": 25}}, "all methods": {"on_each_member's_sign": {"agree": 19, "disagree": 0, "too_close_to_tell": 2}, "on_each_pair's_order": {"agree": 181, "disagree": 4, "too_close_to_tell": 25}}, "r²SCAN+rVV10 against rev-vdW-DF2": {"on_each_member's_sign": {"agree": 19, "disagree": 0, "too_close_to_tell": 2}, "on_each_pair's_order": {"agree": 186, "disagree": 1, "too_close_to_tell": 23}, "mean_difference": 0.0548, "mean_absolute_difference_as_percent_of_the_mean_size": 15.4, "mean_absolute_difference_in_changes_between_members_as_percent_of_their_mean_size": 13.6}, "optB88-vdW against rev-vdW-DF2": {"on_each_member's_sign": {"agree": 19, "disagree": 0, "too_close_to_tell": 2}, "on_each_pair's_order": {"agree": 193, "disagree": 0, "too_close_to_tell": 17}, "mean_difference": 0.0186, "mean_absolute_difference_as_percent_of_the_mean_size": 5.1, "mean_absolute_difference_in_changes_between_members_as_percent_of_their_mean_size": 4.1}, "RPBE against rev-vdW-DF2": {"on_each_member's_sign": {"agree": 19, "disagree": 0, "too_close_to_tell": 2}, "on_each_pair's_order": {"agree": 189, "disagree": 2, "too_close_to_tell": 19}, "mean_difference": -0.0329, "mean_absolute_difference_as_percent_of_the_mean_size": 14.1, "mean_absolute_difference_in_changes_between_members_as_percent_of_their_mean_size": 13.5}}}, {"quantity": "the barrier, as the rise from the reactants to the highest of them, the top and the products, in eV", "methods_and_checks": ["Plane-wave PAW DFT. rev-vdW-DF2 made the structures and vibrations, from starts that learned potentials proposed, and r²SCAN+rVV10, optB88-vdW and RPBE are single points on those structures. optB88-vdW is close kin to rev-vdW-DF2, so their agreement shows little, and RPBE has no dispersion, so it binds large fragments too weakly. A star marks what is adsorbed. Each fragment is alone in its cell on a clean face, where a film that grows is crowded and rough. Energies are electronic, with no zero-point energy unless they say so. Against 15 barriers of small molecules on Ru, Rh, Ir and NiAl, derived from measurements (three are those of functionals that match molecular beams, one of them RPBE), the mean absolute error was 0.41 eV (46% of the mean size) in rev-vdW-DF2, 0.50 (55%) in r²SCAN+rVV10, 0.35 (39%) in optB88-vdW and 0.16 (18%) in RPBE. On average rev-vdW-DF2 put the 7 from the gas 0.56 eV (77%) too low, the 5 splittings on the surface 0.29 eV (31%) too low and the 3 recombinations 0.28 eV (22%) too high. In rev-vdW-DF2, 29 differences between them of over 0.2 eV (0.87 on average) were 58% off, and 86% had the right sign. So rev-vdW-DF2 missed our pass mark (0.2 eV and 25%, with differences under 50% off and 85% right in sign). RPBE met it. Trends between faces are barely tested. No measured case had a halogen, a precursor or a large ligand, or was on Mo or a silicide."], "members": [{"member": "Co(0001)", "rev-vdW-DF2": 0.72, "r²SCAN+rVV10": 0.86, "optB88-vdW": 0.74, "RPBE": 0.71}, {"member": "Cu(111)", "rev-vdW-DF2": 0.62, "r²SCAN+rVV10": 0.71, "optB88-vdW": 0.64, "RPBE": 0.61}, {"member": "HfN(100)", "note": "The minimum just after the top lies 0.43 eV below the products apart, so the way back from there is that much higher.", "rev-vdW-DF2": 1.08, "r²SCAN+rVV10": 1.15, "optB88-vdW": 1.06, "RPBE": 0.8}, {"member": "Ir(100)", "rev-vdW-DF2": 1.11, "r²SCAN+rVV10": 1.21, "optB88-vdW": 1.11, "RPBE": 1.05}, {"member": "Ir(111)", "rev-vdW-DF2": 0.51, "r²SCAN+rVV10": 0.57, "optB88-vdW": 0.5, "RPBE": 0.45}, {"member": "Ir(211)", "rev-vdW-DF2": 1.51, "r²SCAN+rVV10": 1.62, "optB88-vdW": 1.51, "RPBE": 1.59}, {"member": "Mo(110)", "rev-vdW-DF2": 0.87, "r²SCAN+rVV10": 0.88, "optB88-vdW": 0.91, "RPBE": 0.89}, {"member": "Mo(111)", "rev-vdW-DF2": 0.92, "r²SCAN+rVV10": 1.03, "optB88-vdW": 0.93, "RPBE": 0.87}, {"member": "Mo(321)", "rev-vdW-DF2": 1.8, "r²SCAN+rVV10": 1.88, "optB88-vdW": 1.85, "RPBE": 1.84}, {"member": "Ni(111)", "rev-vdW-DF2": 0.78, "r²SCAN+rVV10": 0.8, "optB88-vdW": 0.8, "RPBE": 0.76}, {"member": "Pt(111)", "rev-vdW-DF2": 0.44, "r²SCAN+rVV10": 0.53, "optB88-vdW": 0.42, "RPBE": 0.34}, {"member": "Rh(100)", "rev-vdW-DF2": 1.07, "r²SCAN+rVV10": 1.16, "optB88-vdW": 1.08, "RPBE": 1.01}, {"member": "Rh(111)", "rev-vdW-DF2": 0.74, "r²SCAN+rVV10": 0.8, "optB88-vdW": 0.75, "RPBE": 0.69}, {"member": "Rh(211)", "rev-vdW-DF2": 1.28, "r²SCAN+rVV10": 1.34, "optB88-vdW": 1.27, "RPBE": 1.36}, {"member": "Ru(0001)", "rev-vdW-DF2": 0.73, "r²SCAN+rVV10": 0.78, "optB88-vdW": 0.74, "RPBE": 0.69}, {"member": "Ru(10-11)", "rev-vdW-DF2": 1.09, "r²SCAN+rVV10": 1.15, "optB88-vdW": 1.1, "RPBE": 1.03}, {"member": "Ru(10-15)", "rev-vdW-DF2": 1.5, "r²SCAN+rVV10": 1.57, "optB88-vdW": 1.5, "RPBE": 1.62}, {"member": "TiN(100)", "note": "The minimum just after the top lies 0.35 eV below the products apart, so the way back from there is that much higher.", "rev-vdW-DF2": 0.42, "r²SCAN+rVV10": 0.51, "optB88-vdW": 0.43, "RPBE": 0.46}, {"member": "W(110)", "rev-vdW-DF2": 1.1, "r²SCAN+rVV10": 1.16, "optB88-vdW": 1.11, "RPBE": 1.08}, {"member": "β-Mo₂N(001)", "note": "NH3* had the program's warning on its electronic state: density in vacuum. ", "rev-vdW-DF2": 0.71, "r²SCAN+rVV10": 0.73, "optB88-vdW": 0.72, "RPBE": 0.65}, {"member": "ε-TaN(10-11)", "rev-vdW-DF2": 1.31, "r²SCAN+rVV10": 1.38, "optB88-vdW": 1.38, "RPBE": 1.37}], "agreement": {"margin": 0.05, "all methods but RPBE": {"on_each_member's_sign": {"agree": 21, "disagree": 0}, "on_each_pair's_order": {"agree": 184, "disagree": 1, "too_close_to_tell": 25}}, "all methods": {"on_each_member's_sign": {"agree": 21, "disagree": 0}, "on_each_pair's_order": {"agree": 180, "disagree": 3, "too_close_to_tell": 27}}, "r²SCAN+rVV10 against rev-vdW-DF2": {"on_each_member's_sign": {"agree": 21, "disagree": 0}, "on_each_pair's_order": {"agree": 184, "disagree": 1, "too_close_to_tell": 25}, "mean_difference": 0.0719, "mean_absolute_difference_as_percent_of_the_mean_size": 7.4, "mean_absolute_difference_in_changes_between_members_as_percent_of_their_mean_size": 8.4}, "optB88-vdW against rev-vdW-DF2": {"on_each_member's_sign": {"agree": 21, "disagree": 0}, "on_each_pair's_order": {"agree": 188, "disagree": 0, "too_close_to_tell": 22}, "mean_difference": 0.0114, "mean_absolute_difference_as_percent_of_the_mean_size": 1.8, "mean_absolute_difference_in_changes_between_members_as_percent_of_their_mean_size": 5.3}, "RPBE against rev-vdW-DF2": {"on_each_member's_sign": {"agree": 21, "disagree": 0}, "on_each_pair's_order": {"agree": 182, "disagree": 2, "too_close_to_tell": 26}, "mean_difference": -0.021, "mean_absolute_difference_as_percent_of_the_mean_size": 6.5, "mean_absolute_difference_in_changes_between_members_as_percent_of_their_mean_size": 20.5}}}]}